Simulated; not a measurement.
{"title": "the dangling bond of (*Si)(*SiH)₂Si• taking Cl from Cl₂, on Si(110), with one H on each top Si atom", "sort": "a dangling bond's halogenation", "process": "chemical etching, by neutral molecules or atoms in a vacuum, with no ions, light or solvent", "equation": "(*Si)(*SiH)₂Si• + Cl₂(g) → (*Si)(*SiH)₂SiCl + Cl(g)", "notation": "A star marks an atom that is bound to the rest of the solid, a dot a dangling bond, and (g) one molecule or atom in the gas.", "surface": "Si(110), with one H on each top Si atom. On the reacting Si atom, H was taken off, which leaves a dangling bond.", "molecules": ["Cl₂, chlorine"], "series": [{"series": "A dangling bond takes a halogen from a molecule (the surface: Si(110), with one H on each top Si atom; the site: 1; the atom's end groups: none; the atom's bonds to the solid: 3)", "what_changes": "the etchant", "here": "Cl₂"}, {"series": "A dangling bond takes a halogen from a molecule (the etchant: Cl₂; the atom's end groups: none; the atom's bonds to the solid: 3)", "what_changes": "the surface and its site", "here": "Si(110), with one H on each top Si atom; site 1; (*Si)(*SiH)₂Si"}], "method": {"slab": "The slab was cut from the bulk crystal, with 5 atomic layers and an H-capped back. The lowest layer and its H are held. For this record DFT relaxed all but the 24 held atoms of the slab's 83 (Si₆₀H₂₃), in a periodic cell of 11.53 by 10.87 Å at 90° (1.25 nm²) that is 27.5 Å high. The cell's sides and the held atoms' places were set beforehand, with our DFT code, another plane-wave PAW code.", "dft": "Plane-wave PAW DFT in VASP 6.6.1, with a cutoff of 500 eV, a 2×2 mesh of k-points shifted from Γ by 0.5 and 0.5 of a step, Gaussian smearing of 0.01 eV and a dipole correction. Each gas is one molecule in a box, at the same cutoff. The PAW datasets are VASP's Cl_h, H_GW and Si, whose projectors are applied in real space on slabs. Structures were converged on r²SCAN+rVV10's own forces, to 0.03 eV/Å unless a doubt says otherwise, by our optimiser, in which a learned potential only chooses the next point. Each energy is then a single point from a fresh start, with its total moment held at a whole number. Where a closed shell on a slab had orbitals that polarise easily, or a narrow gap, a start with opposed moments was tried too, and a triplet if that won, if the gap was narrow or, in r²SCAN+rVV10, if one atom had filled and empty levels close together. A molecule with a small gap was tried at other total moments. Other methods began from r²SCAN+rVV10's moments, and on a slab kept an open shell's total. The lowest state is given, and that search can miss a lower one. The values in HSE06-D3(BJ), rev-vdW-DF2 and RPBE are such single points on r²SCAN+rVV10's structures, and not those methods' own minima or saddles. RPBE has no dispersion term, so can put a state that dispersion binds, as it does a large adsorbed molecule, far too high. Short launches in RPBE start each run, seed its spins, and print the charges of r²SCAN+rVV10's orbitals, which they then hold still. Their energies and forces, of which VASP can warn, aren't used. HSE06's exact exchange is on VASP's coarser grid (PRECFOCK = Fast), which by an estimate puts about 1% of such cases off by 0.02 to 0.05 eV, or over 10% of a small value.", "search": "Paths were searched with the potential PET-MAD (PET-MAD-S 1.6, learned from r²SCAN without spin), with D3(BJ) added. From 1 choice of reacting atoms it relaxed 112 poses with the bonds half made, tried to climb from 19 of them to saddles, and drove the bonds from 10 other starts, and found 12 paths, repeats included. One of the lowest paths was then tried in DFT. A lower path, or another reaction altogether, may exist. Any barrier between the gas and the path's start wasn't searched for in DFT. Beside those counts, a second search from 40 new starts, with another learned potential, offered DFT no further path. The lowest product was also sought by a second search, from new starts.", "zero_point_terms": "They are harmonic, from the vibrations of 8 atoms at and around the reacting bonds, with all the others held. DFT's are from central differences of 0.03 Å, which soften the turning of an X–H, so that a free H₂'s or HF's reads up to about 200i cm⁻¹. "}, "known_errors": ["For five abstractions of H from silanes and germane by H or Br atoms in the gas, whose measured activation energies are 0.03 to 0.22 eV, r²SCAN+rVV10 and HSE06-D3(BJ) gave no barrier, and CCSD(T) on r²SCAN+rVV10's paths was 67% too low, so all missed our mark. These checks, and any counts of repeated searches, are from calculations in our DFT code, another code. The quickest 26 of 28 steps that were searched afresh in both codes had the same sort of outcome, though in one a search found only a part of the path. Their r²SCAN+rVV10 barriers and other energies differed by a mean 0.018 eV (under 2%), and by at most 0.05 eV but for two reaction energies (0.13 and 0.28 eV), whose searches probably found different products. The other 2 weren't compared.", "In a random 44 steps with a whole barrier, a harder search from another seed moved that by a mean 0.04 eV (3%), and lowered no highest saddle by over 0.05 eV, but in two it found only a barrier 0.3 or 0.5 eV (5 or 48%) higher. Of eight with a partial or stray path, it lowered one by 1.05 eV (75% of those barriers' mean). Of 11 with no barrier, it gave a saddle in one. ", "Energies are electronic ones, extrapolated to no smearing, with no zero-point, thermal or entropy terms and no spin–orbit coupling. They hold for this slab and coverage, and the slab's size wasn't varied for this case."], "doubts": ["Semilocal DFT spreads an unpaired electron too widely, which usually lowers a radical's barriers, and can remove them.", "Spin–orbit coupling is left out. It would lower the freed halogen atom, so the reaction energy is too high, and more so for Br than for Cl.", "Some of these results are doubtful; see the notes after them."], "reacting_bonds": {"mechanism_searched": "The reacting Si atom takes Cl from the molecule, whose rest leaves as a radical.", "site_and_mechanism": "directly", "bonds_to_form": ["Si49–Cl84"], "bonds_to_break": ["Cl84–Cl85"]}, "outcome": "No barrier was found along this path. DFT followed it downhill to the reacted state. It starts 0.21 eV below the reactants apart, with the gas's nearest atom 3.7 Å from one of the surface's. The gas can also stay whole, as the adsorbed complex, and the barrier from that is unknown. The step's largest rise is from the path's end to the products apart.", "values": [{"quantity": "barrier from the path's start to its end", "definition": "No saddle was found, in r²SCAN+rVV10. The other methods didn't test that.", "eV": {"r²SCAN+rVV10": 0.0}}, {"quantity": "largest rise, with further reactions", "definition": "Each method's own largest rise from one state to a later one, between the reactants and the products, among the states that it calculated. In r²SCAN+rVV10 it's from the path's end to the products apart. It isn't that of the equation as written, since other bonds have changed too (in the path's end, Si53–Cl85 formed, and Si44–Si53 parted).", "eV": {"r²SCAN+rVV10": 1.72, "HSE06-D3(BJ)": 1.7, "rev-vdW-DF2": 1.75, "RPBE": 1.47}, "agreement": "The slab's 3 methods with dispersion span 0.05 eV, or 3% of r²SCAN+rVV10's value.", "zero_point_term_to_add_eV": {"r²SCAN+rVV10": -0.03}}, {"quantity": "adsorption energy", "definition": "The energy of the adsorbed complex less that of the reactants apart. It's negative where the gas binds, before it reacts. Only places near the reacting sites were searched.", "eV": {"r²SCAN+rVV10": -0.25, "HSE06-D3(BJ)": -0.26, "rev-vdW-DF2": -0.3, "RPBE": 0.14}, "agreement": "The slab's 3 methods with dispersion agree on the sign, and span 0.05 eV, or 20% of r²SCAN+rVV10's value. RPBE, without dispersion, has the opposite sign to r²SCAN+rVV10.", "zero_point_term_to_add_eV": {"r²SCAN+rVV10": 0.01}}, {"quantity": "reaction energy", "definition": "The energy of the products apart less that of the reactants apart. It's negative where the step releases energy. The surface after was relaxed from this path's end, and may not be in its lowest form.", "eV": {"r²SCAN+rVV10": -1.66, "HSE06-D3(BJ)": -1.63, "rev-vdW-DF2": -1.43, "RPBE": -1.2}, "agreement": "The slab's 3 methods with dispersion agree on the sign, and span 0.23 eV, or 14% of r²SCAN+rVV10's value. RPBE, without dispersion, has the same sign as r²SCAN+rVV10.", "zero_point_term_to_add_eV": {"r²SCAN+rVV10": 0.01}}, {"quantity": "reaction energy before anything leaves, with further reactions", "definition": "The energy of the path's end less that of the reactants apart. It isn't that of the equation as written, since other bonds have changed too (in the path's end, Si53–Cl85 formed, and Si44–Si53 parted).", "eV": {"r²SCAN+rVV10": -3.38, "HSE06-D3(BJ)": -3.33, "rev-vdW-DF2": -3.18, "RPBE": -2.67}, "agreement": "The slab's 3 methods with dispersion agree on the sign, and span 0.20 eV, or 6% of r²SCAN+rVV10's value. RPBE, without dispersion, has the same sign as r²SCAN+rVV10.", "zero_point_term_to_add_eV": {"r²SCAN+rVV10": 0.04}}, {"quantity": "desorption energy of what leaves, with further reactions", "definition": "The energy of the products apart less that of the path's end. It includes the surface's relaxation afterwards, and no barrier to it was searched for. It isn't that of the equation as written, since other bonds have changed too (in the path's end, Si53–Cl85 formed, and Si44–Si53 parted).", "eV": {"r²SCAN+rVV10": 1.72, "HSE06-D3(BJ)": 1.7, "rev-vdW-DF2": 1.75, "RPBE": 1.47}, "agreement": "The slab's 3 methods with dispersion agree on the sign, and span 0.05 eV, or 3% of r²SCAN+rVV10's value. RPBE, without dispersion, has the same sign as r²SCAN+rVV10.", "zero_point_term_to_add_eV": {"r²SCAN+rVV10": -0.03}}], "notes": ["A separate search over sites and conformers found no product of this equation alone that lies more than 0.05 eV below this path's."], "states": {"about": "All of these are r²SCAN+rVV10's, unless a key names another method. An atom's number is its place in the cell, and a bonded neighbour is any atom within about 1.3 times the sum of the covalent radii, which at a saddle can be a mere contact. Energies count from the surface before the step, with any arriving gas far away. Stiff vibrations are the harmonic ones above 1300 cm⁻¹, of the atoms around the reacting bonds alone. An atom's moment is that within its Voronoi cell. A slab's gap and edges are those of the whole thin slab at its k-points, surface states and underside included, so they aren't the material's own. Those points omit Γ, so they can overstate even the slab's gap, and serve only to compare states. Where a molecule has no bound empty level, its LUMO is a state of its box. The dipole is the whole cell's, and is positive where its positive end is on top. Bader's charges are left out where their basins were doubtful, and on a slab with covalent bonds between like atoms, where their signs can mislead. Hirshfeld's are on another scale, and are usually several times smaller. ", "in_order": [{"state": "the surface before the step", "is": "a minimum", "stiff_vibrations_per_cm": [2150, 2152], "bonded_neighbours_Å": {"Si49": "Si58 2.33, Si56 2.33, Si46 2.33"}, "hirshfeld_charges_e": {"Si49": 0.02}, "moments_muB": {"cell": 1.0, "Si49": 0.66}, "gap_eV": {"r²SCAN+rVV10": 1.21, "HSE06-D3(BJ)": 1.57}, "band_edges_from_the_vacuum_eV": {"r²SCAN+rVV10": {"highest_filled": -5.07, "lowest_empty": -3.87}, "HSE06-D3(BJ)": {"highest_filled": -5.28, "lowest_empty": -3.71}}, "dipole_e_Å": -0.01}, {"state": "the arriving gas", "is": "a molecule of Cl₂", "lengths_Å": {"Cl84–Cl85": 1.99}, "bonded_neighbours_Å": {"Cl84": "Cl85 1.99", "Cl85": "Cl84 1.99"}, "hirshfeld_charges_e": {"Cl84": 0.0, "Cl85": 0.0}, "homo_lumo_gap_eV": {"r²SCAN+rVV10": 3.5, "HSE06-D3(BJ)": 4.8}}, {"state": "the adsorbed complex", "is": "a minimum off the path, the lowest that was found with the gas whole, which may lie at another site", "energy_eV": -0.25, "lengths_Å": {"Cl84–Cl85": 2.03, "Cl85–H80": 2.15, "Cl85–Si57": 3.4}, "stiff_vibrations_per_cm": [2151, 2153], "bonded_neighbours_Å": {"Si57": "H80 1.51, Si52 2.34, Si50 2.34, Si39 2.35", "H80": "Si57 1.51", "Cl84": "Cl85 2.03", "Cl85": "Cl84 2.03"}, "hirshfeld_charges_e": {"Si57": 0.06, "H80": -0.08, "Cl84": -0.02, "Cl85": 0.04}, "moments_muB": {"cell": 1.0, "Si49": 0.63}, "gap_eV": {"r²SCAN+rVV10": 0.95, "HSE06-D3(BJ)": 1.54}, "dipole_e_Å": -0.13}, {"state": "the path's start", "is": "no minimum, but the point from which DFT's free relaxation began, as the potential's search placed it", "energy_eV": -0.21, "lengths_Å": {"Si49–Cl84": 3.7, "Cl84–Cl85": 2.01}}, {"state": "the path's end", "is": "a minimum", "energy_eV": -3.38, "lengths_Å": {"Si49–Cl84": 2.09, "Cl84–Cl85": 4.45}, "stiff_vibrations_per_cm": [2150, 2153], "bonded_neighbours_Å": {"Si49": "Cl84 2.09, Si58 2.34, Si56 2.34, Si46 2.35", "Cl84": "Si49 2.09", "Cl85": "Si53 2.08"}, "hirshfeld_charges_e": {"Si49": 0.1, "Cl84": -0.08, "Cl85": -0.12}, "moments_muB": {"cell": 1.0, "Si44": 0.56}, "gap_eV": {"r²SCAN+rVV10": 1.09, "HSE06-D3(BJ)": 1.44}, "dipole_e_Å": -0.32, "other_bonds_since_the_reactants": "Si53–Cl85 formed, and Si44–Si53 parted"}, {"state": "the surface after the step", "is": "a minimum", "lengths_Å": {"Si49–Cl84": 2.09}, "stiff_vibrations_per_cm": [2150, 2152], "bonded_neighbours_Å": {"Si49": "Cl84 2.09, Si56 2.34, Si58 2.34, Si46 2.35", "Cl84": "Si49 2.09"}, "hirshfeld_charges_e": {"Si49": 0.1, "Cl84": -0.09}, "gap_eV": {"r²SCAN+rVV10": 2.08, "HSE06-D3(BJ)": 2.52}, "band_edges_from_the_vacuum_eV": {"r²SCAN+rVV10": {"highest_filled": -5.47, "lowest_empty": -3.39}, "HSE06-D3(BJ)": {"highest_filled": -5.72, "lowest_empty": -3.2}}, "dipole_e_Å": -0.11}, {"state": "the leaving gas", "is": "an atom of Cl", "bonded_neighbours_Å": {"Cl85": "none"}, "hirshfeld_charges_e": {"Cl85": 0.0}, "moments_muB": {"molecule": 1.0, "Cl85": 1.0}}]}, "structures": {"about": "Positions in Å of the reacting groups and the atoms that hold them, with the vacuum along +z. The minima and saddles are r²SCAN+rVV10's. The slab is periodic in its plane, so two bonded atoms may be printed a cell apart.", "the path's start": "Si46 5.76 2.72 12.99; Si49 5.77 4.14 14.85; Si53 1.92 4.08 14.88; Si56 3.83 5.43 14.90; Si58 7.70 5.43 14.89; Cl84 5.30 3.42 18.45; Cl85 4.37 2.81 20.13", "the path's end": "Si46 5.76 2.71 12.97; Si49 5.76 4.13 14.85; Si53 1.93 4.56 15.75; Si56 3.91 5.56 14.94; Si58 7.70 5.43 14.86; Cl84 5.75 2.99 16.60; Cl85 1.93 4.94 17.80"}, "notes_on_the_results": {"doubts": ["By the path's end, Si53–Cl85 formed, and Si44–Si53 parted too. The equation doesn't show that, and the energies include it."]}, "run_times": ["r²SCAN+rVV10 relaxation in VASP, with the learned potential PET-MAD choosing the steps, 7 runs (83 to 85 atoms): 417 to 1,265 s each on 32 vCPUs (AMD EPYC).", "r²SCAN+rVV10 single point in VASP, after a rough start in RPBE, 9 runs (83 to 85 atoms): 381 to 684 s each on 32 vCPUs (AMD EPYC).", "search for the step's paths with the learned potential PET-MAD and D3(BJ) (85 atoms): 1,296 s on 16 vCPUs (AMD EPYC).", "starts for a second search with the learned potential PET-MAD and D3(BJ) (85 atoms): 201 s on 8 vCPUs (AMD EPYC).", "searches for saddles and their ends with a learned potential, and not DFT (85 atoms): 113 s on one shared H100.", "r²SCAN+rVV10 relaxation of a molecule in VASP, with the learned potential PET-MAD choosing the steps, 2 runs (1 to 2 atoms): 92 to 99 s each on 8 vCPUs (AMD EPYC).", "r²SCAN+rVV10 single point of a molecule in VASP, after a rough start in RPBE, 2 runs (1 to 2 atoms): 130 to 266 s each on 8 vCPUs (AMD EPYC).", "r²SCAN+rVV10 search for saddles and their ends in VASP, with the learned potential PET-MAD choosing the steps (85 atoms): 11,188 s on 32 vCPUs (AMD EPYC).", "search for the lowest product with the learned potential PET-MAD and D3(BJ) (85 atoms): 104 s on 16 vCPUs (AMD EPYC).", "first guesses at the step's saddles with the learned potential PET-MAD and D3(BJ) (85 atoms): 273 s on 16 vCPUs (AMD EPYC).", "relaxations with a learned potential, and not DFT (84 atoms): 4 s on one shared H100.", "checks of the proposed structures with the learned potential PET-MAD and D3(BJ) (85 atoms): 30 s on 8 vCPUs (AMD EPYC).", "rev-vdW-DF2 single point of a molecule in VASP, after a rough start in RPBE, 2 runs (1 to 2 atoms): 137 to 163 s each on 8 vCPUs (AMD EPYC, Intel Xeon).", "RPBE single point of a molecule in VASP, after a rough start in RPBE, 2 runs (1 to 2 atoms): 50 to 61 s each on 8 vCPUs (AMD EPYC, Intel Xeon).", "HSE06-D3(BJ) single point of a molecule in VASP, after a rough start in RPBE, 2 runs (1 to 2 atoms): 31 to 149 s each on 8 vCPUs (AMD EPYC, Intel Xeon).", "rev-vdW-DF2 single point in VASP, after a rough start in RPBE, 3 runs (83 to 85 atoms): 231 to 322 s each on 32 vCPUs (AMD EPYC).", "RPBE single point in VASP, after a rough start in RPBE, 3 runs (83 to 85 atoms): 173 to 275 s each on 32 vCPUs (AMD EPYC, Intel Xeon).", "HSE06-D3(BJ) single point in VASP, after a rough start in RPBE, 4 runs (83 to 85 atoms): 939 to 2,716 s each on 32 vCPUs (AMD EPYC, Intel Xeon).", "rev-vdW-DF2 single point in VASP, after a rough start in RPBE (84 atoms): 266 s on 16 vCPUs (AMD EPYC).", "RPBE single point in VASP, after a rough start in RPBE (84 atoms): 184 s on 16 vCPUs (Intel Xeon).", "r²SCAN+rVV10 force constants by finite differences in VASP, 4 runs (83 to 85 atoms): 2,965 to 7,952 s each on 32 vCPUs (AMD EPYC, Intel Xeon).", "r²SCAN+rVV10 force constants by finite differences in VASP, 2 runs (1 to 2 atoms): 271 to 495 s each on 8 vCPUs (AMD EPYC, Intel Xeon)."]}